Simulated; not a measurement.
{"material": "amorphous SiO₂/largely crystalline HfO₂ with an oxide layer of 50% Sr and 50% V", "family": "dipole layers between amorphous silica and largely crystalline hafnia", "design": {"dopant": "V", "codopant": "Sr", "share": 50}, "added_cations_1e14_per_cm2": {"Sr": 3.63, "V": 3.63}, "method": "Learned potentials made this structure. NEP89 quenched the two films, and PET-MAD relaxed them, and then, with every mass set to 25 u, melted the middle of the stack at 5000 K, held it at 3200 K for 4.5 ps, cooled it to 1400 K in 9 ps and then to 100 K, and relaxed it. r²SCAN at 500 eV (PAW, Γ point, dipole correction) then relaxed it for up to 12 steps, towards 0.12 eV/Å. Atoms tagged 0 stayed where the potentials put them, and those tagged 2 moved as one body. The undoped stacks' and crystalline oxides' values were calculated beforehand in the DFT code, with the same PAW files. A threshold shift is the vacuum step of a blank, which is the same stack with a layer of HfO₂, less this stack's.", "check_against_measurements": "This method missed its check: for six elements, differences between mean shifts were 0.32 V off, where 0.25 was allowed and predicting no change gives 0.44. That supports a large change's direction, and not its size. The other quantities are unchecked. Measured with Sr alone, in other stacks: the most negative of five caps of unknown dose (Kirsch et al., Applied Physics Letters, 2008), whose shifts were 0.25 to 0.6 V in size (Sivasubramani et al., VLSI Symposium 2007). No measured shift was compared for V.", "limits": "There is no silicon channel, gate metal or fixed charge, and the layer was put at the interface by hand. The potentials have no explicit long-range electrostatics. PET-MAD's energies favour large dipoles more than r²SCAN's do, so it probably exaggerates differences between layers. The slab's free faces can set its gap. The melt's height is fixed by an assumed volume for each oxide, which the added thickness mostly repeats.", "note": "This is one small glass. Its step scatters from glass to glass by 0.6 to 1.2 V, depending on the layer, so only the mean of many is a prediction. A state's shares are as the DFT code divides it among the atoms, and another division would give other shares.", "zero_of_the_shifts": "The blank only adds HfO₂ to HfO₂, which should shift nothing, yet its vacuum step lies 0.26 ± 0.05 V from that of the stack with no layer, for an unknown cause. So the zero of these shifts is unsure by about that much, and those from the blank were mostly more negative than the measured ones.", "threshold_shift_of_all_cells_V": {"mean": -0.648, "standard_error": 0.08, "cells": 126, "mean_from_the_stack_with_no_layer": -0.387}, "r2SCAN": {"vacuum_step_hafnia_less_silica_eV": -1.519, "slab_gap_eV": 2.439, "highest_filled_state_shares": {"O": 0.94, "Si": 0.0, "Hf": 0.04, "Sr": 0.02, "V": 0.01}, "lowest_empty_state_shares": {"O": 0.29, "Si": 0.01, "Hf": 0.01, "Sr": 0.0, "V": 0.68}, "threshold_shift_V": 0.752, "largest_force_left_eV_per_angstrom": 0.118, "dopants": {"Sr": {"effective_coordination_number": 6.02, "oxygen_bond_angstrom": 2.546, "share_of_its_oxygens_on_Si": 0.37, "share_of_its_oxygens_on_Hf": 0.53}, "V": {"effective_coordination_number": 3.85, "oxygen_bond_angstrom": 1.7, "share_of_its_oxygens_on_Si": 0.12, "share_of_its_oxygens_on_Hf": 0.56}}, "Si_O_Si_bridges": 46, "oxygens_on_one_Si": 5, "O_O_bonds": 0}, "structure_from_the_learned_potentials": {"cell_angstrom": [10.5, 10.5, 30.0], "elements": "O Si Si O O Si Si O O Si O O O O O O Si Si O O O O O Si O O O O O Si O O Si Si Si O O O O O Si O Si O O Si O Si O O O O O O Si Si Si O Si O Si O O O O O Si Si Si O O O O O Hf O O O O O Hf O Hf O Hf O O O O Hf O O O O O Hf O Hf Hf O Hf O O Hf Hf O O O O Hf O O Hf O O Hf Hf O Hf Hf O Hf Hf O O O Hf O O O O Hf O Hf O O Hf Hf O O O O O O Sr O O Sr V O Sr V O O V O O O O O Sr O O V O O", "tags": "1000100101101101111100110000111110100111001011001001100111001011001001112222122121212212112222211222212112121122122112121111112121122112221111111111111111111111111111", "positions_angstrom": [[0.75, 3.557, 11.006], [0.858, 0.258, 6.829], [0.683, 7.931, 6.481], [0.767, 7.976, 8.111], [6.904, 2.135, 12.84], [5.648, 7.048, 6.736], [1.409, 3.101, 6.894], [4.622, 5.806, 12.969], [6.904, 7.275, 5.684], [2.854, 1.244, 12.372], [0.214, 9.54, 12.432], [8.52, 2.298, 8.357], [4.426, 1.718, 12.323], [5.864, 10.175, 12.149], [2.857, 6.079, 8.201], [2.394, 1.602, 10.819], [3.364, 5.391, 13.954], [5.925, 1.263, 11.86], [8.182, 7.892, 11.218], [1.934, 8.869, 10.387], [10.346, 3.455, 6.636], [1.143, 9.414, 5.947], [2.833, 10.02, 12.516], [9.682, 10.245, 11.362], [4.306, 6.373, 6.08], [8.108, 4.556, 7.135], [7.948, 8.412, 7.768], [8.141, 2.042, 5.884], [8.141, 10.201, 11.714], [7.641, 2.638, 9.719], [9.983, 6.029, 11.758], [1.86, 6.105, 10.565], [5.554, 6.295, 11.714], [8.178, 8.204, 6.148], [6.935, 9.045, 11.347], [1.36, 10.481, 8.352], [1.685, 6.778, 5.953], [1.953, 1.716, 13.59], [6.454, 9.299, 9.783], [1.686, 7.542, 12.648], [8.206, 0.493, 6.437], [6.148, 6.028, 7.884], [9.961, 2.839, 11.704], [6.993, 0.261, 7.532], [1.935, 5.123, 13.095], [1.683, 8.997, 11.973], [1.627, 2.932, 8.481], [8.802, 3.104, 6.96], [10.004, 9.596, 9.916], [5.395, 8.51, 7.465], [6.852, 3.969, 9.386], [8.672, 3.175, 10.827], [4.597, 6.18, 10.379], [9.749, 0.4, 6.951], [2.838, 5.842, 6.607], [1.987, 2.985, 10.069], [8.465, 6.328, 11.043], [7.058, 5.622, 11.652], [6.639, 9.308, 8.2], [1.596, 1.596, 6.261], [1.137, 6.102, 12.011], [2.412, 4.269, 6.321], [5.828, 7.872, 12.013], [6.534, 1.622, 10.369], [9.667, 7.594, 5.958], [8.064, 9.692, 5.442], [3.184, 5.628, 9.756], [0.899, 9.18, 9.202], [7.376, 5.182, 8.452], [8.448, 5.947, 9.444], [10.192, 1.262, 11.516], [3.233, 4.027, 10.049], [4.692, 6.614, 22.746], [4.362, 8.363, 24.557], [3.214, 10.113, 24.131], [7.171, 4.864, 24.511], [6.53, 4.894, 20.726], [9.615, 8.366, 24.554], [7.214, 10.117, 22.552], [0.68, 1.37, 20.782], [0.55, 1.364, 23.025], [1.213, 4.96, 20.68], [5.806, 4.863, 23.033], [5.927, 8.428, 20.959], [3.216, 3.113, 24.129], [1.919, 4.869, 24.507], [1.141, 5.186, 16.908], [7.22, 6.608, 22.55], [6.287, 6.933, 18.671], [7.742, 10.451, 20.434], [4.69, 3.114, 22.738], [4.688, 10.116, 22.747], [9.941, 6.617, 22.741], [1.917, 1.364, 24.497], [9.614, 4.869, 24.558], [1.726, 10.108, 20.369], [4.742, 5.066, 17.262], [8.47, 6.614, 24.134], [5.805, 1.366, 23.036], [9.612, 1.359, 24.553], [8.468, 3.115, 24.139], [0.54, 8.011, 15.811], [1.964, 3.118, 22.545], [2.526, 2.846, 20.441], [4.806, 9.994, 20.072], [7.22, 3.114, 22.553], [4.323, 3.31, 19.979], [9.94, 3.118, 22.749], [3.848, 1.953, 16.454], [10.073, 1.822, 18.807], [9.934, 10.114, 22.736], [7.173, 8.363, 24.503], [9.94, 8.37, 19.099], [1.964, 10.111, 22.544], [1.969, 6.613, 22.545], [6.364, 3.009, 19.93], [7.384, 6.768, 20.395], [4.359, 1.368, 24.557], [5.263, 3.408, 16.326], [3.216, 6.613, 24.132], [3.245, 8.664, 20.44], [0.212, 4.954, 18.805], [2.219, 6.885, 20.484], [3.969, 10.215, 18.202], [3.259, 0.924, 20.426], [1.024, 9.634, 18.652], [0.555, 4.868, 23.03], [6.916, 3.508, 15.148], [1.921, 8.366, 24.501], [5.888, 1.153, 20.92], [0.699, 8.322, 20.937], [8.468, 10.113, 24.133], [7.17, 1.368, 24.512], [1.974, 6.942, 16.616], [8.518, 8.505, 20.564], [4.361, 4.859, 24.552], [0.554, 8.367, 23.026], [5.802, 8.365, 23.033], [9.21, 6.267, 19.548], [8.19, 1.9, 20.019], [1.368, 3.067, 18.822], [1.172, 6.963, 18.711], [10.41, 1.413, 16.918], [6.488, 10.096, 18.97], [1.61, 3.02, 15.785], [8.474, 1.346, 14.86], [8.715, 6.35, 15.193], [4.553, 8.815, 13.98], [4.722, 6.394, 18.33], [9.526, 3.25, 13.241], [7.725, 10.456, 16.897], [4.008, 0.179, 16.579], [3.742, 7.528, 17.529], [3.857, 5.992, 19.743], [7.978, 2.663, 14.068], [8.675, 9.11, 14.977], [5.464, 10.246, 15.831], [3.106, 6.676, 14.94], [8.784, 8.097, 17.46], [9.344, 3.645, 18.48], [0.408, 10.436, 14.966], [6.24, 2.81, 17.949], [3.768, 4.129, 14.863], [9.237, 7.747, 15.789], [2.832, 9.878, 15.67], [9.199, 10.366, 19.008]]}, "structure_after_r2SCAN": {"cell_angstrom": [10.5, 10.5, 30.0], "elements": "O Si Si O O Si Si O O Si O O O O O O Si Si O O O O O Si O O O O O Si O O Si Si Si O O O O O Si O Si O O Si O Si O O O O O O Si Si Si O Si O Si O O O O O Si Si Si O O O O O Hf O O O O O Hf O Hf O Hf O O O O Hf O O O O O Hf O Hf Hf O Hf O O Hf Hf O O O O Hf O O Hf O O Hf Hf O Hf Hf O Hf Hf O O O Hf O O O O Hf O Hf O O Hf Hf O O O O O O Sr O O Sr V O Sr V O O V O O O O O Sr O O V O O", "tags": "1000100101101101111100110000111110100111001011001001100111001011001001112222122121212212112222211222212112121122122112121111112121122112221111111111111111111111111111", "positions_angstrom": [[0.85, 3.578, 10.965], [0.858, 0.258, 6.829], [0.683, 7.931, 6.481], [0.767, 7.976, 8.111], [7.013, 2.125, 12.795], [5.648, 7.048, 6.736], [1.409, 3.101, 6.894], [4.701, 5.724, 12.774], [6.904, 7.275, 5.684], [2.955, 1.251, 12.296], [0.298, 9.591, 12.392], [8.52, 2.298, 8.357], [4.521, 1.723, 12.284], [5.937, 10.167, 12.131], [2.857, 6.079, 8.201], [2.49, 1.599, 10.753], [3.488, 5.448, 13.818], [6.015, 1.252, 11.839], [8.259, 7.899, 11.192], [1.972, 8.876, 10.352], [10.346, 3.455, 6.636], [1.143, 9.414, 5.947], [2.909, 10.04, 12.467], [9.733, 10.269, 11.344], [4.306, 6.373, 6.08], [8.108, 4.556, 7.135], [7.948, 8.412, 7.768], [8.141, 2.042, 5.884], [8.2, 10.204, 11.706], [7.674, 2.658, 9.714], [10.065, 6.04, 11.688], [1.968, 6.104, 10.563], [5.647, 6.29, 11.592], [8.178, 8.204, 6.148], [7.009, 9.041, 11.32], [1.36, 10.481, 8.352], [1.685, 6.778, 5.953], [2.054, 1.778, 13.488], [6.487, 9.304, 9.779], [1.733, 7.565, 12.6], [8.206, 0.493, 6.437], [6.148, 6.028, 7.884], [10.045, 2.874, 11.62], [6.993, 0.261, 7.532], [2.002, 5.152, 13.079], [1.75, 9.019, 11.936], [1.627, 2.932, 8.481], [8.802, 3.104, 6.96], [10.011, 9.594, 9.905], [5.395, 8.51, 7.465], [6.852, 3.969, 9.386], [8.741, 3.226, 10.774], [4.698, 6.203, 10.254], [9.749, 0.4, 6.951], [2.838, 5.842, 6.607], [2.074, 2.991, 10.03], [8.544, 6.339, 10.996], [7.149, 5.622, 11.6], [6.639, 9.308, 8.2], [1.596, 1.596, 6.261], [1.206, 6.121, 11.979], [2.412, 4.269, 6.321], [5.9, 7.857, 11.941], [6.6, 1.612, 10.35], [9.667, 7.594, 5.958], [8.064, 9.692, 5.442], [3.263, 5.629, 9.722], [0.899, 9.18, 9.202], [7.376, 5.182, 8.452], [8.481, 5.952, 9.401], [10.235, 1.292, 11.457], [3.325, 4.025, 10.0], [5.091, 6.901, 22.41], [4.761, 8.651, 24.221], [3.612, 10.401, 23.795], [7.57, 5.151, 24.175], [6.878, 5.172, 20.388], [10.014, 8.654, 24.218], [7.612, 10.404, 22.215], [1.024, 1.627, 20.44], [0.949, 1.651, 22.688], [1.586, 5.225, 20.356], [6.205, 5.15, 22.696], [6.305, 8.704, 20.64], [3.615, 3.401, 23.792], [2.318, 5.156, 24.171], [1.418, 5.476, 16.616], [7.618, 6.895, 22.213], [6.648, 7.21, 18.325], [8.086, 10.697, 20.114], [5.088, 3.401, 22.402], [5.087, 10.404, 22.41], [10.34, 6.905, 22.405], [2.316, 1.651, 24.161], [10.013, 5.156, 24.221], [2.093, 10.389, 20.01], [5.111, 5.26, 17.01], [8.868, 6.902, 23.798], [6.203, 1.653, 22.7], [10.011, 1.647, 24.216], [8.867, 3.402, 23.803], [0.776, 8.159, 15.42], [2.363, 3.405, 22.209], [2.869, 3.138, 20.1], [5.144, 10.273, 19.83], [7.619, 3.402, 22.217], [4.661, 3.595, 19.641], [10.339, 3.405, 22.413], [4.029, 2.055, 16.247], [10.369, 2.087, 18.511], [10.333, 10.401, 22.4], [7.572, 8.651, 24.167], [10.28, 8.632, 18.795], [2.363, 10.398, 22.208], [2.367, 6.901, 22.208], [6.706, 3.27, 19.62], [7.734, 7.032, 20.064], [4.758, 1.656, 24.221], [5.442, 3.534, 16.126], [3.615, 6.9, 23.796], [3.6, 8.925, 20.162], [0.535, 5.214, 18.499], [2.585, 7.164, 20.163], [4.205, 10.396, 18.014], [3.609, 1.227, 20.139], [1.36, 9.9, 18.301], [0.954, 5.155, 22.694], [7.061, 3.719, 14.927], [2.32, 8.653, 24.165], [6.255, 1.44, 20.604], [1.063, 8.618, 20.599], [8.866, 10.401, 23.797], [7.569, 1.656, 24.176], [2.234, 7.239, 16.358], [8.87, 8.765, 20.253], [4.76, 5.147, 24.216], [0.953, 8.655, 22.69], [6.201, 8.652, 22.696], [9.555, 6.534, 19.238], [8.533, 2.153, 19.691], [1.686, 3.328, 18.483], [1.518, 7.244, 18.407], [10.677, 1.66, 16.636], [6.785, 10.341, 18.689], [1.73, 3.258, 15.538], [8.616, 1.516, 14.805], [8.929, 6.467, 14.945], [4.716, 8.828, 13.902], [5.084, 6.644, 18.002], [9.658, 3.334, 13.146], [7.932, 10.532, 16.63], [4.195, 0.301, 16.377], [4.115, 7.75, 17.156], [4.222, 6.283, 19.429], [8.109, 2.781, 13.943], [8.836, 9.208, 14.669], [5.644, 10.359, 15.631], [3.346, 6.801, 14.719], [9.143, 8.304, 17.158], [9.657, 3.924, 18.164], [0.635, 10.611, 14.814], [6.518, 2.937, 17.67], [3.905, 4.216, 14.752], [9.483, 7.885, 15.469], [3.018, 9.914, 15.531], [9.515, 10.605, 18.678]]}, "run_times": ["melt and quench of 2 cells with the learned potential PET-MAD, 64 runs (166 atoms): 2,007 to 5,670 s each on 4 vCPUs (AMD EPYC, Intel Xeon).", "r²SCAN relaxation, 128 runs (166 atoms): 115 to 1,144 s each on 16 vCPUs (AMD EPYC, Intel Xeon).", "HSE06 single point, 4 runs (166 atoms): 723 to 1,045 s each on 16 vCPUs (AMD EPYC, Intel Xeon)."]}